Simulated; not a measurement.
{"series": "On the fivefold site of the (01-12) face of a trifluoride of corner-sharing octahedra, SiCl₂(CH₃)₂ hands one Cl to a metal atom, and leaves with one of the surface's halogen atoms", "what_changes": "the compound", "about": "These values are gathered from the members' own records, and the series may have further members that aren't given here. A pair of members is compared in the methods that have both. The methods disagree on it if two put it in opposite orders, each by more than any stated margin, and it's otherwise too close to tell if one is within that margin. Signs are counted likewise. A percentage is null where the mean size is within the margin. Agreement between methods doesn't show that they're right.", "quantities": [{"quantity": "the barrier from the lowest earlier minimum on the surface to the saddle, in eV", "methods_and_checks": ["A model of a step in thermal atomic layer etching. Materials and reagents are varied systematically, so this pair needn't be a known or workable etch. A star marks what is bound to the surface. Each gas is the one written molecule, though some would condense or form dimers, as those of Al and Ga do strongly. Plane-wave PAW DFT on slabs in the DFT code, with no zero-point terms. A learned potential proposed the structures, r²SCAN+rVV10 converged them, and any other method is a single point on those. This sort missed our check against the temperatures at which chlorosilanes begin to exchange Cl for F on fluoride powders, which tests only an order. Over 14 cases, the path's highest point over the free reagent in r²SCAN+rVV10 put 16 of 22 like pairs (73%) in the measured order, where the mark was 75% and chance gives 50%. No other reagent or sort of surface was tested. Si(CH₃)₄, which doesn't react, lay above SiCl₄ on 5 of the 5 fluorides that have both values, where the mark was 5 of 6. No single step's measured barrier was found. RPBE has no dispersion term, so can put a state that dispersion binds, as it does a large adsorbed molecule, far too high. The methods' agreement is therefore also counted without it. A search with twice the effort and another seed led DFT to a highest saddle or a product over 0.1 eV lower in 8 of 28 repeated cases (by up to 1.19 eV), and to another sort of outcome in 3. On bare oxides alone, it found a lower one in 4 of 7. "], "members": [{"member": "AlF₃", "note": "F* + SiCl₂(CH₃)₂ → Cl* + SiFCl(CH₃)₂. Si goes to a terminal F that isn't bonded to that Al atom. In r²SCAN+rVV10 this path's own products lie 0.6 eV above the saddle. Once the gas had left, the ligand moved to another atom.", "r²SCAN+rVV10": 0.32, "HSE06-D3(BJ)": 0.38, "rev-vdW-DF2": 0.36, "RPBE": 0.54, "ωB97M-V": 0.32}, {"member": "GaF₃", "note": "F* + SiCl₂(CH₃)₂ → Cl* + SiFCl(CH₃)₂. Si goes to a terminal F that isn't bonded to that Ga atom. Once the gas had left, the ligand moved to another atom.", "r²SCAN+rVV10": 0.45, "HSE06-D3(BJ)": 0.5, "rev-vdW-DF2": 0.48, "RPBE": 0.64, "ωB97M-V": 0.45}], "agreement": {"margin": 0.03, "all methods but RPBE": {"on_each_member's_sign": {"agree": 2, "disagree": 0}, "on_each_pair's_order": {"agree": 1, "disagree": 0}}, "all methods": {"on_each_member's_sign": {"agree": 2, "disagree": 0}, "on_each_pair's_order": {"agree": 1, "disagree": 0}}, "HSE06-D3(BJ) against r²SCAN+rVV10": {"on_each_member's_sign": {"agree": 2, "disagree": 0}, "on_each_pair's_order": {"agree": 1, "disagree": 0}, "mean_difference": 0.055, "mean_absolute_difference_as_percent_of_the_mean_size": 14.3, "mean_absolute_difference_in_changes_between_members_as_percent_of_their_mean_size": 7.7}, "rev-vdW-DF2 against r²SCAN+rVV10": {"on_each_member's_sign": {"agree": 2, "disagree": 0}, "on_each_pair's_order": {"agree": 1, "disagree": 0}, "mean_difference": 0.035, "mean_absolute_difference_as_percent_of_the_mean_size": 9.1, "mean_absolute_difference_in_changes_between_members_as_percent_of_their_mean_size": 7.7}, "ωB97M-V against r²SCAN+rVV10": {"on_each_member's_sign": {"agree": 2, "disagree": 0}, "on_each_pair's_order": {"agree": 1, "disagree": 0}, "mean_difference": 0.0, "mean_absolute_difference_as_percent_of_the_mean_size": 0.0, "mean_absolute_difference_in_changes_between_members_as_percent_of_their_mean_size": 0.0}, "RPBE against r²SCAN+rVV10": {"on_each_member's_sign": {"agree": 2, "disagree": 0}, "on_each_pair's_order": {"agree": 1, "disagree": 0}, "mean_difference": 0.205, "mean_absolute_difference_as_percent_of_the_mean_size": 53.2, "mean_absolute_difference_in_changes_between_members_as_percent_of_their_mean_size": 23.1}}}, {"quantity": "the largest rise on the whole way from the reactants to the products, any desorption included, in eV", "methods_and_checks": ["A model of a step in thermal atomic layer etching. Materials and reagents are varied systematically, so this pair needn't be a known or workable etch. A star marks what is bound to the surface. Each gas is the one written molecule, though some would condense or form dimers, as those of Al and Ga do strongly. Plane-wave PAW DFT on slabs in the DFT code, with no zero-point terms. A learned potential proposed the structures, r²SCAN+rVV10 converged them, and any other method is a single point on those. This sort missed our check against the temperatures at which chlorosilanes begin to exchange Cl for F on fluoride powders, which tests only an order. Over 14 cases, the path's highest point over the free reagent in r²SCAN+rVV10 put 16 of 22 like pairs (73%) in the measured order, where the mark was 75% and chance gives 50%. No other reagent or sort of surface was tested. Si(CH₃)₄, which doesn't react, lay above SiCl₄ on 5 of the 5 fluorides that have both values, where the mark was 5 of 6. No single step's measured barrier was found. RPBE has no dispersion term, so can put a state that dispersion binds, as it does a large adsorbed molecule, far too high. The methods' agreement is therefore also counted without it. A search with twice the effort and another seed led DFT to a highest saddle or a product over 0.1 eV lower in 8 of 28 repeated cases (by up to 1.19 eV), and to another sort of outcome in 3. On bare oxides alone, it found a lower one in 4 of 7. "], "members": [{"member": "AlF₃", "note": "F* + SiCl₂(CH₃)₂ → Cl* + SiFCl(CH₃)₂. Si goes to a terminal F that isn't bonded to that Al atom. In r²SCAN+rVV10 this path's own products lie 0.6 eV above the saddle. Once the gas had left, the ligand moved to another atom. In r²SCAN+rVV10 it is the leaving molecule's desorption (with any later settling of the surface), after the exchange, from the most strongly bound state that a separate search found, into which no path was calculated. Along the path alone it's 1.08 eV.", "r²SCAN+rVV10": 1.6, "HSE06-D3(BJ)": 1.5, "rev-vdW-DF2": 1.36, "RPBE": 0.64, "ωB97M-V": 1.57}, {"member": "GaF₃", "note": "F* + SiCl₂(CH₃)₂ → Cl* + SiFCl(CH₃)₂. Si goes to a terminal F that isn't bonded to that Ga atom. Once the gas had left, the ligand moved to another atom. In r²SCAN+rVV10 it is the leaving molecule's desorption (with any later settling of the surface), after the exchange, from the most strongly bound state that a separate search found, into which no path was calculated. Along the path alone it's 0.98 eV.", "r²SCAN+rVV10": 1.38, "HSE06-D3(BJ)": 1.25, "rev-vdW-DF2": 1.11, "RPBE": 0.77, "ωB97M-V": 1.35}], "agreement": {"margin": 0.03, "all methods but RPBE": {"on_each_member's_sign": {"agree": 2, "disagree": 0}, "on_each_pair's_order": {"agree": 1, "disagree": 0}}, "all methods": {"on_each_member's_sign": {"agree": 2, "disagree": 0}, "on_each_pair's_order": {"agree": 0, "disagree": 1}}, "HSE06-D3(BJ) against r²SCAN+rVV10": {"on_each_member's_sign": {"agree": 2, "disagree": 0}, "on_each_pair's_order": {"agree": 1, "disagree": 0}, "mean_difference": -0.115, "mean_absolute_difference_as_percent_of_the_mean_size": 7.7, "mean_absolute_difference_in_changes_between_members_as_percent_of_their_mean_size": 13.6}, "rev-vdW-DF2 against r²SCAN+rVV10": {"on_each_member's_sign": {"agree": 2, "disagree": 0}, "on_each_pair's_order": {"agree": 1, "disagree": 0}, "mean_difference": -0.255, "mean_absolute_difference_as_percent_of_the_mean_size": 17.1, "mean_absolute_difference_in_changes_between_members_as_percent_of_their_mean_size": 13.6}, "ωB97M-V against r²SCAN+rVV10": {"on_each_member's_sign": {"agree": 2, "disagree": 0}, "on_each_pair's_order": {"agree": 1, "disagree": 0}, "mean_difference": -0.03, "mean_absolute_difference_as_percent_of_the_mean_size": 2.0, "mean_absolute_difference_in_changes_between_members_as_percent_of_their_mean_size": 0.0}, "RPBE against r²SCAN+rVV10": {"on_each_member's_sign": {"agree": 2, "disagree": 0}, "on_each_pair's_order": {"agree": 0, "disagree": 1}, "mean_difference": -0.785, "mean_absolute_difference_as_percent_of_the_mean_size": 52.7, "mean_absolute_difference_in_changes_between_members_as_percent_of_their_mean_size": 159.1}}}, {"quantity": "the saddle's energy from the gas, in eV", "methods_and_checks": ["A model of a step in thermal atomic layer etching. Materials and reagents are varied systematically, so this pair needn't be a known or workable etch. A star marks what is bound to the surface. Each gas is the one written molecule, though some would condense or form dimers, as those of Al and Ga do strongly. Plane-wave PAW DFT on slabs in the DFT code, with no zero-point terms. A learned potential proposed the structures, r²SCAN+rVV10 converged them, and any other method is a single point on those. This sort missed our check against the temperatures at which chlorosilanes begin to exchange Cl for F on fluoride powders, which tests only an order. Over 14 cases, the path's highest point over the free reagent in r²SCAN+rVV10 put 16 of 22 like pairs (73%) in the measured order, where the mark was 75% and chance gives 50%. No other reagent or sort of surface was tested. Si(CH₃)₄, which doesn't react, lay above SiCl₄ on 5 of the 5 fluorides that have both values, where the mark was 5 of 6. No single step's measured barrier was found. RPBE has no dispersion term, so can put a state that dispersion binds, as it does a large adsorbed molecule, far too high. The methods' agreement is therefore also counted without it. A search with twice the effort and another seed led DFT to a highest saddle or a product over 0.1 eV lower in 8 of 28 repeated cases (by up to 1.19 eV), and to another sort of outcome in 3. On bare oxides alone, it found a lower one in 4 of 7. "], "members": [{"member": "AlF₃", "note": "F* + SiCl₂(CH₃)₂ → Cl* + SiFCl(CH₃)₂. Si goes to a terminal F that isn't bonded to that Al atom. In r²SCAN+rVV10 this path's own products lie 0.6 eV above the saddle. Once the gas had left, the ligand moved to another atom.", "r²SCAN+rVV10": -0.7, "HSE06-D3(BJ)": -0.58, "rev-vdW-DF2": -0.49, "RPBE": 0.64, "ωB97M-V": -0.68}, {"member": "GaF₃", "note": "F* + SiCl₂(CH₃)₂ → Cl* + SiFCl(CH₃)₂. Si goes to a terminal F that isn't bonded to that Ga atom. Once the gas had left, the ligand moved to another atom.", "r²SCAN+rVV10": -0.66, "HSE06-D3(BJ)": -0.48, "rev-vdW-DF2": -0.42, "RPBE": 0.77, "ωB97M-V": -0.62}], "agreement": {"margin": 0.03, "all methods but RPBE": {"on_each_member's_sign": {"agree": 2, "disagree": 0}, "on_each_pair's_order": {"agree": 1, "disagree": 0}}, "all methods": {"on_each_member's_sign": {"agree": 0, "disagree": 2}, "on_each_pair's_order": {"agree": 1, "disagree": 0}}, "HSE06-D3(BJ) against r²SCAN+rVV10": {"on_each_member's_sign": {"agree": 2, "disagree": 0}, "on_each_pair's_order": {"agree": 1, "disagree": 0}, "mean_difference": 0.15, "mean_absolute_difference_as_percent_of_the_mean_size": 22.1, "mean_absolute_difference_in_changes_between_members_as_percent_of_their_mean_size": 150.0}, "rev-vdW-DF2 against r²SCAN+rVV10": {"on_each_member's_sign": {"agree": 2, "disagree": 0}, "on_each_pair's_order": {"agree": 1, "disagree": 0}, "mean_difference": 0.225, "mean_absolute_difference_as_percent_of_the_mean_size": 33.1, "mean_absolute_difference_in_changes_between_members_as_percent_of_their_mean_size": 75.0}, "ωB97M-V against r²SCAN+rVV10": {"on_each_member's_sign": {"agree": 2, "disagree": 0}, "on_each_pair's_order": {"agree": 1, "disagree": 0}, "mean_difference": 0.03, "mean_absolute_difference_as_percent_of_the_mean_size": 4.4, "mean_absolute_difference_in_changes_between_members_as_percent_of_their_mean_size": 50.0}, "RPBE against r²SCAN+rVV10": {"on_each_member's_sign": {"agree": 0, "disagree": 2}, "on_each_pair's_order": {"agree": 1, "disagree": 0}, "mean_difference": 1.39, "mean_absolute_difference_as_percent_of_the_mean_size": 203.7, "mean_absolute_difference_in_changes_between_members_as_percent_of_their_mean_size": 225.0}}}, {"quantity": "the adsorption energy, in eV", "methods_and_checks": ["A model of a step in thermal atomic layer etching. Materials and reagents are varied systematically, so this pair needn't be a known or workable etch. A star marks what is bound to the surface. Each gas is the one written molecule, though some would condense or form dimers, as those of Al and Ga do strongly. Plane-wave PAW DFT on slabs in the DFT code, with no zero-point terms. A learned potential proposed the structures, r²SCAN+rVV10 converged them, and any other method is a single point on those. This sort missed our check against the temperatures at which chlorosilanes begin to exchange Cl for F on fluoride powders, which tests only an order. Over 14 cases, the path's highest point over the free reagent in r²SCAN+rVV10 put 16 of 22 like pairs (73%) in the measured order, where the mark was 75% and chance gives 50%. No other reagent or sort of surface was tested. Si(CH₃)₄, which doesn't react, lay above SiCl₄ on 5 of the 5 fluorides that have both values, where the mark was 5 of 6. No single step's measured barrier was found. RPBE has no dispersion term, so can put a state that dispersion binds, as it does a large adsorbed molecule, far too high. The methods' agreement is therefore also counted without it. A search with twice the effort and another seed led DFT to a highest saddle or a product over 0.1 eV lower in 8 of 28 repeated cases (by up to 1.19 eV), and to another sort of outcome in 3. On bare oxides alone, it found a lower one in 4 of 7. "], "members": [{"member": "AlF₃", "note": "F* + SiCl₂(CH₃)₂ → Cl* + SiFCl(CH₃)₂. Once the gas had left, the ligand moved to another atom.", "r²SCAN+rVV10": -1.02, "HSE06-D3(BJ)": -0.96, "rev-vdW-DF2": -0.84, "RPBE": 0.09, "ωB97M-V": -1.0}, {"member": "GaF₃", "note": "F* + SiCl₂(CH₃)₂ → Cl* + SiFCl(CH₃)₂. Once the gas had left, the ligand moved to another atom.", "r²SCAN+rVV10": -1.12, "HSE06-D3(BJ)": -0.99, "rev-vdW-DF2": -0.9, "RPBE": 0.13, "ωB97M-V": -1.06}], "agreement": {"margin": 0.03, "all methods but RPBE": {"on_each_member's_sign": {"agree": 2, "disagree": 0}, "on_each_pair's_order": {"agree": 0, "disagree": 0, "too_close_to_tell": 1}}, "all methods": {"on_each_member's_sign": {"agree": 0, "disagree": 2}, "on_each_pair's_order": {"agree": 0, "disagree": 1}}, "HSE06-D3(BJ) against r²SCAN+rVV10": {"on_each_member's_sign": {"agree": 2, "disagree": 0}, "on_each_pair's_order": {"agree": 0, "disagree": 0, "too_close_to_tell": 1}, "mean_difference": 0.095, "mean_absolute_difference_as_percent_of_the_mean_size": 8.9, "mean_absolute_difference_in_changes_between_members_as_percent_of_their_mean_size": 70.0}, "rev-vdW-DF2 against r²SCAN+rVV10": {"on_each_member's_sign": {"agree": 2, "disagree": 0}, "on_each_pair's_order": {"agree": 1, "disagree": 0}, "mean_difference": 0.2, "mean_absolute_difference_as_percent_of_the_mean_size": 18.7, "mean_absolute_difference_in_changes_between_members_as_percent_of_their_mean_size": 40.0}, "ωB97M-V against r²SCAN+rVV10": {"on_each_member's_sign": {"agree": 2, "disagree": 0}, "on_each_pair's_order": {"agree": 1, "disagree": 0}, "mean_difference": 0.04, "mean_absolute_difference_as_percent_of_the_mean_size": 3.7, "mean_absolute_difference_in_changes_between_members_as_percent_of_their_mean_size": 40.0}, "RPBE against r²SCAN+rVV10": {"on_each_member's_sign": {"agree": 0, "disagree": 2}, "on_each_pair's_order": {"agree": 0, "disagree": 1}, "mean_difference": 1.18, "mean_absolute_difference_as_percent_of_the_mean_size": 110.3, "mean_absolute_difference_in_changes_between_members_as_percent_of_their_mean_size": 140.0}}}, {"quantity": "the reaction energy, in eV", "methods_and_checks": ["A model of a step in thermal atomic layer etching. Materials and reagents are varied systematically, so this pair needn't be a known or workable etch. A star marks what is bound to the surface. Each gas is the one written molecule, though some would condense or form dimers, as those of Al and Ga do strongly. Plane-wave PAW DFT on slabs in the DFT code, with no zero-point terms. A learned potential proposed the structures, r²SCAN+rVV10 converged them, and any other method is a single point on those. This sort missed our check against the temperatures at which chlorosilanes begin to exchange Cl for F on fluoride powders, which tests only an order. Over 14 cases, the path's highest point over the free reagent in r²SCAN+rVV10 put 16 of 22 like pairs (73%) in the measured order, where the mark was 75% and chance gives 50%. No other reagent or sort of surface was tested. Si(CH₃)₄, which doesn't react, lay above SiCl₄ on 5 of the 5 fluorides that have both values, where the mark was 5 of 6. No single step's measured barrier was found. RPBE has no dispersion term, so can put a state that dispersion binds, as it does a large adsorbed molecule, far too high. The methods' agreement is therefore also counted without it. A search with twice the effort and another seed led DFT to a highest saddle or a product over 0.1 eV lower in 8 of 28 repeated cases (by up to 1.19 eV), and to another sort of outcome in 3. On bare oxides alone, it found a lower one in 4 of 7. "], "members": [{"member": "AlF₃", "note": "F* + SiCl₂(CH₃)₂ → Cl* + SiFCl(CH₃)₂. Once the gas had left, the ligand moved to another atom. A first search with the ligand held on the reacting atom put it 0.6 eV higher in r²SCAN+rVV10.", "r²SCAN+rVV10": -0.12, "HSE06-D3(BJ)": -0.12, "rev-vdW-DF2": -0.08, "RPBE": 0.01, "ωB97M-V": -0.14}, {"member": "GaF₃", "note": "F* + SiCl₂(CH₃)₂ → Cl* + SiFCl(CH₃)₂. Once the gas had left, the ligand moved to another atom. A first search with the ligand held on the reacting atom put it 0.2 eV higher in r²SCAN+rVV10.", "r²SCAN+rVV10": -0.68, "HSE06-D3(BJ)": -0.69, "rev-vdW-DF2": -0.66, "RPBE": -0.53, "ωB97M-V": -0.72}], "agreement": {"margin": 0.03, "all methods but RPBE": {"on_each_member's_sign": {"agree": 2, "disagree": 0}, "on_each_pair's_order": {"agree": 1, "disagree": 0}}, "all methods": {"on_each_member's_sign": {"agree": 1, "disagree": 0, "too_close_to_tell": 1}, "on_each_pair's_order": {"agree": 1, "disagree": 0}}, "HSE06-D3(BJ) against r²SCAN+rVV10": {"on_each_member's_sign": {"agree": 2, "disagree": 0}, "on_each_pair's_order": {"agree": 1, "disagree": 0}, "mean_difference": -0.005, "mean_absolute_difference_as_percent_of_the_mean_size": 1.2, "mean_absolute_difference_in_changes_between_members_as_percent_of_their_mean_size": 1.8}, "rev-vdW-DF2 against r²SCAN+rVV10": {"on_each_member's_sign": {"agree": 2, "disagree": 0}, "on_each_pair's_order": {"agree": 1, "disagree": 0}, "mean_difference": 0.03, "mean_absolute_difference_as_percent_of_the_mean_size": 7.5, "mean_absolute_difference_in_changes_between_members_as_percent_of_their_mean_size": 3.6}, "ωB97M-V against r²SCAN+rVV10": {"on_each_member's_sign": {"agree": 2, "disagree": 0}, "on_each_pair's_order": {"agree": 1, "disagree": 0}, "mean_difference": -0.03, "mean_absolute_difference_as_percent_of_the_mean_size": 7.5, "mean_absolute_difference_in_changes_between_members_as_percent_of_their_mean_size": 3.6}, "RPBE against r²SCAN+rVV10": {"on_each_member's_sign": {"agree": 1, "disagree": 0, "too_close_to_tell": 1}, "on_each_pair's_order": {"agree": 1, "disagree": 0}, "mean_difference": 0.14, "mean_absolute_difference_as_percent_of_the_mean_size": 35.0, "mean_absolute_difference_in_changes_between_members_as_percent_of_their_mean_size": 3.6}}}]}